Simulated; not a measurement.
{"property": "hyperfine couplings of a paramagnetic defect, as ESR and ENDOR would see them", "host": "4H-SiC", "formula": "SiC", "defect": "Al on a site of Si next to an interstitial F", "symbol": "Al_Si–F_i", "charge": -1, "spin_S": "1/2", "lies_on": "the hexagonal site of Si", "method": "Every coupling is calculated by DFT, and not measured, in the plane-wave PAW program VASP 6.6.1 (a patched build), with the tensors as in Szász, Hornos, Marsman and Gali (Phys. Rev. B 88, 075202). Each is under its method's name: the screened hybrid HSE06; DD-PBE0, an unscreened hybrid with a share of 1/ε∞ = 0.151 of exact exchange (with ε∞ from r²SCAN in our DFT code); the meta-GGA r²SCAN; or the GGA PBEsol. With less exact exchange a trapped carrier tends to spread further. The cell has 160 sites, on r²SCAN's lattice from our DFT code, with the Γ point alone, a cutoff of 400 eV and the PAW files Al_GW, C, F and Si_GW. The starting structure and the spin came from an earlier search over sites, shapes and spins, in r²SCAN and HSE06 in our DFT code. HSE06 relaxed it at that spin, aiming at forces under 0.05 eV/Å. Each method was then made self-consistent at that one structure and spin, from HSE06's orbitals. To show the one k-point's error, which is probably smaller in the hybrids, PBEsol was also run on a 2×2×2 Monkhorst–Pack mesh. The contact term includes VASP's perturbative term for the core's polarisation at C and F, which VASP finds with a GGA's potential in every method. It leaves out the frozen core's polarisation at Al and Si. The calculation is scalar-relativistic, with no spin–orbit coupling, and so has no g shift and no orbital term. It has no vibrations either. Nuclear spins, moments and abundances are from EasySpin's table, after Stone (IAEA INDC(NDS)-0658 and 0650).", "lab_check": "For nuclei other than transition-metal guests' own, the method passed its check against 73 measured couplings of 45 centres: HSE06's median error in a coupling's size was 7%, with 65 within 30%. DD-PBE0's was 7%, r²SCAN's 10% and PBEsol's 19%. HSE06's median error in 16 measured quadrupole couplings' sizes was 8%, and 58 of 71 centres had the point group of their source's model. Signs weren't checked, and many of the measured values were read from abstracts or from others' tables. Another 8 measured centres have no finished calculation.", "known_error": "In tests in HSE06 on a few centres, the largest coupling of the atom with the most spin changed by up to 7% in a cell twice as large (5 centres, in SiC, AlN, Si₃N₄ and HfO₂), by up to 3% with a higher cutoff and finer grids (9 centres), and by under 1% when relaxed further (10). In the first two of those tests, weaker couplings changed by up to 11% and 6%. All of those were at the Γ point. For five more centres in smaller cells of InGaZnO₄, In₂O₃ and ZnO, three of them at a mean-value point, the higher cutoff and finer grids changed none by over 4%. In narrower gaps the spin reaches further, and the errors are larger: for Se⁺ in Si, in PBEsol, 512 sites on a mesh changed the nearest Si's coupling by about 20%, and a weaker one by over a factor of two. Each PAW file was tested on a few small radicals or free ions, against all-electron X2C in PySCF in the same functional, with the coupling's operator by our own code. Each isotope below has VASP's error in a for the worst test with s-like spin, and for the worst with pure p or d spin, whose a comes from polarisation alone, where there was such a test. Those errors are percentages of the all-electron HSE06 value, and a positive one lies on the side away from zero. With p or d spin, much of r²SCAN's and PBEsol's difference from HSE06 in a is this error in the core's treatment, so b and the atoms' spins compare the functionals more fairly. The field gradients weren't tested in that way. Quadrupole couplings of B, Zn, Ga, Ge and In may be somewhat off. Searching 61 defects again, with three times the random moves, found a lower state at 7 of their 183 stable charges (4%).", "definitions": "Couplings are for H = S·A·I, with the state's whole spin S, and include the sign of the isotope's magnetic moment. The isotropic part a is the contact term. The axial part b is half of the dipolar principal value of largest size, so an axial tensor has a + 2b along its axis and a − b across it. At g = 2, 28.0 MHz splits a line by 1 mT. Vzz is the electric field gradient's principal value of largest size, and η is |Vxx − Vyy|/|Vzz|. In the methods other than HSE06, b and Vzz are from the principal values whose axes lie nearest to HSE06's. An atom's spin is the net spin, in electrons, of all the space that is nearer to it than to any other atom, so a vacancy's is shared among its neighbours. The parts by angular momentum are those within its PAW sphere, which misses much of a diffuse orbital and can take in some of a neighbour's. Places are in Å from the defect's middle. They and the axes are in the Cartesian frame of the primitive cell below. A small v is a vacancy.", "notes": ["In the search this charge was never the lowest, at any Fermi level in the gap, so it would be seen only out of equilibrium, as after light or irradiation.", "The quadrupole coupling of Al may be somewhat too small, through its PAW file."], "structure_in_HSE06": {"in_words": "One F lies between the sites, with 1 Al at 1.77 Å, 2 Si at 1.83 to 2.05 Å and 5 C at 2.21 to 2.34 Å. One Al lies on a 4-fold site of Si, with 1 F at 1.77 Å and 4 C at 1.94 to 2.44 Å. Those two atoms are 1.77 Å apart.", "atoms_as_element_x_y_z_spin": ["F 0.16 0.84 0.21 0.06", "Al -0.16 -0.84 -0.21 0.05", "Si 1.56 1.92 -0.28 -0.01", "C 0.02 -2.63 -0.95 0.03", "C -1.71 0.12 -1.00 0.01", "C -0.01 -0.86 1.78 0.01", "Si -1.54 1.87 -0.30 0.00", "C 1.86 0.22 -1.07 0.62", "C 1.61 1.92 1.66 0.00", "C 0.00 2.85 -0.95 0.00", "C -1.55 1.89 1.62 0.01", "Si 1.53 0.10 2.26 0.00"]}, "spin_on_all_atoms_by_element": {"HSE06": {"Al": 0.05, "C": 0.85, "F": 0.06, "Si": 0.04}, "DD-PBE0": {"Al": 0.05, "C": 0.84, "F": 0.07, "Si": 0.05}, "r²SCAN": {"Al": 0.04, "C": 0.86, "F": 0.06, "Si": 0.04}, "PBEsol": {"Al": 0.04, "C": 0.82, "F": 0.06, "Si": 0.07}, "PBEsol on the mesh": {"Al": 0.05, "C": 0.82, "F": 0.06, "Si": 0.07}}, "isotopes": {"¹⁹F": {"I": "1/2", "γ/2π_MHz/T": 40.078, "natural_abundance_percent": 100.0, "tests_on_radicals": {"with s-like spin": {"all_electron_a_in_HSE06_MHz": 999, "VASP's_error_percent": {"HSE06": -1, "r²SCAN": 7, "PBEsol": 0}}, "with pure p spin": {"all_electron_a_in_HSE06_MHz": 153, "VASP's_error_percent": {"HSE06": 32, "r²SCAN": 205, "PBEsol": 59}}, "VASP's_error_in_b_in_HSE06_percent": 1}}, "²⁷Al": {"I": "5/2", "γ/2π_MHz/T": 11.103, "Q_barn": 0.1466, "natural_abundance_percent": 100.0, "tests_on_radicals": {"with s-like spin": {"all_electron_a_in_HSE06_MHz": 640, "VASP's_error_percent": {"HSE06": -1, "r²SCAN": -5, "PBEsol": 0}}, "with pure p spin": {"all_electron_a_in_HSE06_MHz": -118, "VASP's_error_percent": {"HSE06": 4, "r²SCAN": 11, "PBEsol": -4}}, "VASP's_error_in_b_in_HSE06_percent": 0}}, "¹³C": {"I": "1/2", "γ/2π_MHz/T": 10.708, "natural_abundance_percent": 1.07, "tests_on_radicals": {"with s-like spin": {"all_electron_a_in_HSE06_MHz": 288, "VASP's_error_percent": {"HSE06": 1, "r²SCAN": 9, "PBEsol": 5}}, "with pure p spin": {"all_electron_a_in_HSE06_MHz": 83.2, "VASP's_error_percent": {"HSE06": 5, "r²SCAN": 40, "PBEsol": 19}}, "VASP's_error_in_b_in_HSE06_percent": 3}}, "²⁹Si": {"I": "1/2", "γ/2π_MHz/T": -8.465, "natural_abundance_percent": 4.6832, "tests_on_radicals": {"with s-like spin": {"all_electron_a_in_HSE06_MHz": -416, "VASP's_error_percent": {"HSE06": 1, "r²SCAN": -5, "PBEsol": 2}}, "with pure p spin": {"all_electron_a_in_HSE06_MHz": -145, "VASP's_error_percent": {"HSE06": 3, "r²SCAN": -15, "PBEsol": 8}}, "VASP's_error_in_b_in_HSE06_percent": -1}}}, "about_the_shells": "No symmetry was imposed on the runs. The approximate point group has those of the crystal's operations that keep the nearby atoms within 0.07 Å (0.2 Å in a flexible network, if its bonds match), and the main spins and their couplings within 15%, in HSE06 or on a mesh if one was run. Spins and tensors are averaged over it, since the supercell and its k-point often have less symmetry than the defect. Where they split like nuclei by more than that, the group found is too low. A shell is the nuclei of one element that lie about as far from the defect's middle and whose principal values match within about 5% of the largest, by symmetry or by chance. Its values are their mean, and its place, neighbours and axis are those of one of them. Only the defect's own atoms, those with the most spin and the most strongly coupled are given, and none that lies nearly as close to the defect's image in the next cell. The values are for one frozen structure, whose spin can be gathered on fewer atoms than ESR finds. A real centre that hops or tunnels between like distortions shows their average, and one on another of the host's sites may differ.", "approximate_point_group": "C1", "shells": [{"nucleus": "¹⁹F", "count": 1, "role": "the defect's own", "place_Å": "0.16 0.84 0.21", "from_the_nearest_atom_with_the_most_spin_Å": 2.21, "neighbours": "1 Al at 1.77 Å and 1 Si at 1.83 Å", "spin_on_each_atom": {"HSE06": 0.065, "DD-PBE0": 0.065, "r²SCAN": 0.064, "PBEsol": 0.063, "PBEsol on the mesh": 0.062}, "spin_in_its_sphere_in_HSE06": {"s": 0.002, "p": 0.054}, "isotropic_a_MHz": {"HSE06": 194, "DD-PBE0": 168, "r²SCAN": 205, "PBEsol": 118, "PBEsol on the mesh": 122}, "core's_part_of_a_in_HSE06_MHz": -85.7, "axial_b_MHz": {"HSE06": 126, "DD-PBE0": 127, "r²SCAN": 127, "PBEsol": 120, "PBEsol on the mesh": 116}, "principal_values_in_HSE06_MHz": [447, 68.0, 67.7], "axis_of_b_in_HSE06": "0.67 -0.45 -0.59"}, {"nucleus": "²⁷Al", "count": 1, "role": "the defect's own", "place_Å": "-0.16 -0.84 -0.21", "from_the_nearest_atom_with_the_most_spin_Å": 2.44, "neighbours": "1 F at 1.77 Å and 3 C at 1.94 to 1.99 Å", "spin_on_each_atom": {"HSE06": 0.048, "DD-PBE0": 0.047, "r²SCAN": 0.044, "PBEsol": 0.044, "PBEsol on the mesh": 0.047}, "spin_in_its_sphere_in_HSE06": {"s": -0.001, "p": 0.012, "d": 0.008}, "isotropic_a_MHz": {"HSE06": -16.4, "DD-PBE0": -14.1, "r²SCAN": -15.1, "PBEsol": -4.4, "PBEsol on the mesh": -4.97}, "axial_b_MHz": {"HSE06": 6.57, "DD-PBE0": 6.42, "r²SCAN": 6.27, "PBEsol": 5.86, "PBEsol on the mesh": 6.21}, "principal_values_in_HSE06_MHz": [-23.2, -22.7, -3.25], "axis_of_b_in_HSE06": "0.83 0.44 -0.34", "quadrupole_coupling_eQVzz/h_MHz": {"HSE06": 21.7, "DD-PBE0": 21.2, "r²SCAN": 20.7, "PBEsol": 20.0, "PBEsol on the mesh": 20.1}, "η_in_HSE06": 0.13}, {"nucleus": "¹³C", "count": 1, "role": "the one with the most spin in HSE06", "place_Å": "1.86 0.22 -1.07", "neighbours": "3 Si at 1.83 to 1.90 Å", "spin_on_each_atom": {"HSE06": 0.618, "DD-PBE0": 0.591, "r²SCAN": 0.606, "PBEsol": 0.512, "PBEsol on the mesh": 0.526}, "spin_in_its_sphere_in_HSE06": {"s": 0.019, "p": 0.323}, "isotropic_a_MHz": {"HSE06": 58.1, "DD-PBE0": 51.5, "r²SCAN": 104, "PBEsol": 42.6, "PBEsol on the mesh": 44.0}, "core's_part_of_a_in_HSE06_MHz": -66.3, "axial_b_MHz": {"HSE06": 57.7, "DD-PBE0": 55.7, "r²SCAN": 58.3, "PBEsol": 47.8, "PBEsol on the mesh": 49.0}, "principal_values_in_HSE06_MHz": [173, 0.48, 0.45], "axis_of_b_in_HSE06": "0.86 0.26 -0.43"}, {"nucleus": "¹³C", "count": 1, "place_Å": "4.66 0.12 -0.91", "from_the_nearest_atom_with_the_most_spin_Å": 2.81, "neighbours": "4 Si at 1.87 to 1.89 Å", "spin_on_each_atom": {"HSE06": 0.057, "DD-PBE0": 0.059, "r²SCAN": 0.059, "PBEsol": 0.063, "PBEsol on the mesh": 0.063}, "spin_in_its_sphere_in_HSE06": {"s": 0.004, "p": 0.032}, "isotropic_a_MHz": {"HSE06": 24.2, "DD-PBE0": 22.6, "r²SCAN": 27.4, "PBEsol": 19.7, "PBEsol on the mesh": 20.3}, "core's_part_of_a_in_HSE06_MHz": -6.21, "axial_b_MHz": {"HSE06": 6.11, "DD-PBE0": 6.31, "r²SCAN": 6.47, "PBEsol": 6.59, "PBEsol on the mesh": 6.6}, "principal_values_in_HSE06_MHz": [36.4, 18.2, 17.9], "axis_of_b_in_HSE06": "0.97 0.23 -0.11"}, {"nucleus": "¹³C", "count": 1, "place_Å": "3.11 1.02 -3.45", "from_the_nearest_atom_with_the_most_spin_Å": 2.8, "neighbours": "4 Si at 1.88 to 1.89 Å", "spin_on_each_atom": {"HSE06": 0.059, "DD-PBE0": 0.061, "r²SCAN": 0.061, "PBEsol": 0.066, "PBEsol on the mesh": 0.064}, "spin_in_its_sphere_in_HSE06": {"s": 0.004, "p": 0.033}, "isotropic_a_MHz": {"HSE06": 21.4, "DD-PBE0": 19.7, "r²SCAN": 24.7, "PBEsol": 16.2, "PBEsol on the mesh": 18.0}, "core's_part_of_a_in_HSE06_MHz": -6.63, "axial_b_MHz": {"HSE06": 6.4, "DD-PBE0": 6.64, "r²SCAN": 6.79, "PBEsol": 6.98, "PBEsol on the mesh": 6.71}, "principal_values_in_HSE06_MHz": [34.2, 15.1, 14.9], "axis_of_b_in_HSE06": "-0.64 -0.40 0.66"}, {"nucleus": "²⁹Si", "count": 2, "place_Å": "3.14 -0.80 -0.27", "from_the_nearest_atom_with_the_most_spin_Å": 1.83, "neighbours": "4 C at 1.83 to 1.89 Å", "spin_on_each_atom": {"HSE06": 0.011, "DD-PBE0": 0.012, "r²SCAN": 0.008, "PBEsol": 0.016, "PBEsol on the mesh": 0.016}, "spin_in_its_sphere_in_HSE06": {"s": -0.003, "p": -0.006, "d": 0.013}, "isotropic_a_MHz": {"HSE06": 29.3, "DD-PBE0": 26.3, "r²SCAN": 28.3, "PBEsol": 19.5, "PBEsol on the mesh": 19.3}, "axial_b_MHz": {"HSE06": -1.22, "DD-PBE0": -1.19, "r²SCAN": -1.11, "PBEsol": -1.01, "PBEsol on the mesh": -1.0}, "principal_values_in_HSE06_MHz": [31.5, 29.5, 26.8], "axis_of_b_in_HSE06": "0.62 -0.43 0.66"}, {"nucleus": "²⁹Si", "count": 1, "place_Å": "1.56 1.92 -0.28", "from_the_nearest_atom_with_the_most_spin_Å": 1.9, "neighbours": "1 F at 1.83 Å and 4 C at 1.90 to 1.93 Å", "spin_on_each_atom": {"HSE06": -0.007, "DD-PBE0": -0.006, "r²SCAN": -0.009, "PBEsol": -0.004, "PBEsol on the mesh": -0.004}, "spin_in_its_sphere_in_HSE06": {"s": -0.002, "p": -0.007, "d": 0.001}, "isotropic_a_MHz": {"HSE06": 21.1, "DD-PBE0": 19.3, "r²SCAN": 20.1, "PBEsol": 16.8, "PBEsol on the mesh": 17.5}, "axial_b_MHz": {"HSE06": 0.81, "DD-PBE0": 0.75, "r²SCAN": 0.97, "PBEsol": 0.69, "PBEsol on the mesh": 0.7}, "principal_values_in_HSE06_MHz": [22.8, 20.8, 19.9], "axis_of_b_in_HSE06": "-0.25 0.85 0.46"}, {"nucleus": "¹³C", "count": 1, "place_Å": "0.02 -2.63 -0.95", "from_the_nearest_atom_with_the_most_spin_Å": 3.4, "neighbours": "3 Si at 1.85 to 1.87 Å and 1 Al at 1.94 Å", "spin_on_each_atom": {"HSE06": 0.034, "DD-PBE0": 0.035, "r²SCAN": 0.036, "PBEsol": 0.038, "PBEsol on the mesh": 0.039}, "spin_in_its_sphere_in_HSE06": {"s": 0.002, "p": 0.019}, "isotropic_a_MHz": {"HSE06": 11.5, "DD-PBE0": 10.6, "r²SCAN": 13.2, "PBEsol": 9.0, "PBEsol on the mesh": 10.1}, "core's_part_of_a_in_HSE06_MHz": -3.81, "axial_b_MHz": {"HSE06": 3.78, "DD-PBE0": 3.91, "r²SCAN": 4.06, "PBEsol": 4.12, "PBEsol on the mesh": 4.15}, "principal_values_in_HSE06_MHz": [19.1, 7.74, 7.69], "axis_of_b_in_HSE06": "0.40 0.92 0.06"}], "agreement_between_methods": {"about": "Each is against HSE06. The overlap is 1 − Σ|s − s′|/Σ(|s| + |s′|) over all atoms, and is 1 where their spins are the same. The counts and the mean are over the shells above that have a principal value of 5 MHz or more in HSE06, and the mean is of the changes' sizes, in the principal value whose axis lies nearest to that of HSE06's largest.", "DD-PBE0": {"overlap_of_the_atoms'_spins": 0.97, "shells_with_the_same_sign_of_a": "8 of 8", "same_strongest_shell": true, "mean_change_in_the_largest_principal_value_percent": 7}, "r²SCAN": {"overlap_of_the_atoms'_spins": 0.97, "shells_with_the_same_sign_of_a": "8 of 8", "same_strongest_shell": true, "mean_change_in_the_largest_principal_value_percent": 10}, "PBEsol": {"overlap_of_the_atoms'_spins": 0.89, "shells_with_the_same_sign_of_a": "8 of 8", "same_strongest_shell": true, "mean_change_in_the_largest_principal_value_percent": 23}}, "host_crystal": {"space_group": "P6_3mc", "primitive_cell_Å": ["3.0779 0.0000 0.0000", "-1.5390 2.6655 0.0000", "0.0000 0.0000 10.0772"], "supercell_matrix": [[0, 4, 0], [2, -1, -1], [-5, -2, 0]], "nearest_image_Å": 12.3}, "run_times": ["a rough start in PBEsol or PBEsol+U, an HSE06 relaxation, and the couplings in HSE06 and then in the three other methods, and in PBEsol on a mesh, in VASP (161 atoms): 2,633 s on 16 vCPUs (Intel Xeon)."]}